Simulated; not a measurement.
{"formula": "Mg2TiIr5B2", "space_group": "P4/mbm", "property": "surface energy and work function", "of": {"face": "(1 1 0)", "terminations": ["B, with MgIr2 at 0.72 Å beneath it as cut", "2 Ir, with Mg2Ir2B2 at 1.42 Å beneath it as cut"]}, "method": {"name": "r²SCAN on a slab", "program": "dft", "known_error": "In our r²SCAN tests, work functions were 0.2 eV too low on average and up to 0.7 (37 faces of 16 crystals), and five elements' mean surface energies within 21% of measurement; compounds' are untested."}, "notes": ["The surface stress is rough: in our test on one face of a metal, it went from 0.8 to 1.9 N/m with the mesh and the thickness.", "The cut breaks 25.4 Mg–Ir (2.79 to 2.95 Å), 15.2 Ir–Ir (2.77 to 3.05 Å), 10.1 Mg–B (2.89 Å), 10.1 Ti–Ir (2.61 Å) and 5.1 Ir–B (2.22 Å) bonds per nm², for the two new faces together.", "The slab's two sides differ, so its energy and stress are their means, and any pair of numbers is in the order of the terminations.", "The slab is bare and stoichiometric. A learned potential (PET-OMat) chose its cut and starting positions, from which r²SCAN relaxed it, with its middle held. A reconstruction may have been missed, and no other thickness was tried.", "The values leave out spin–orbit coupling."], "structure": {"cell": {"a": 9.458, "c": 2.947}, "sites": [["Mg", "4g", 0.1771, 0.6771, 0], ["Ti", "2a", 0, 0, 0], ["Ir", "2c", 0, 0.5, 0.5], ["Ir", "8j", 0.071, 0.2164, 0.5], ["B", "4g", 0.3763, 0.8763, 0]], "relaxed_in": "r²SCAN", "starting_structure": "a calculated one from the Materials Project", "slab": {"atoms": 40, "thickness_A": 13.4, "surface_cell": {"a": 2.95, "b": 13.38, "gamma": 90.0}}}, "values": {"mean_surface_energy_J_per_m2": 2.53, "work_function_eV": [4.12, 4.42], "mean_tensile_surface_stress_averaged_over_directions_N_per_m": 0.9, "outer_atoms_move_out_from_slab_middle_A": [{"B": -0.41}, {"Ir": -0.22}]}, "ground_state": {"method": "r²SCAN", "program": "dft", "energy_above_hull_meV_per_atom": 8, "magnetic_order": "none"}, "notes_on_the_results": {"notes": ["Another cut of this face gives 2.43 J/m²."]}, "run_times": {"this_property": ["The learned potential PET-OMat, first guess at the structure, which DFT may not use (20 atoms): 10 s on 4 vCPUs (AMD EPYC).", "The learned potential PET-OMat, screening and relaxations of candidate slabs, 3 runs (at most 112 atoms): from 45 s (1 face) to 1.9 min (9 faces) on 16 vCPUs, summing to 4.1 min.", "r²SCAN relaxation in a fixed cell, 5 runs (cell with vacuum): from 43 s (40 atoms, 39 k-points, 6 steps) to 3.6 min (60 atoms, 26 k-points, 8 steps) on 16 vCPUs (AMD EPYC), summing to 9.9 min.", "r²SCAN single point, 9 runs: from 27 s (20 atoms, 950 k-points) to 5.1 min (80 atoms, 50 k-points, cell with vacuum) on 16 vCPUs, summing to 15 min.", "Together these used 7.7 vCPU-hours.", "These runs were for 5 cuts of its faces together."]}}